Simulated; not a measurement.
{"formula": "BaRh4As12", "space_group": "Im-3", "property": "electric field gradients and quadrupole couplings", "method": {"name": "r²SCAN", "program": "dft", "known_error": "In our tests on 74 crystals, 83 quadrupole couplings of various elements lay typically 10% from the measured ones, and within 25% four times in five, though small ones can be far off."}, "notes": ["The gradients are for atoms at rest. Vzz is the tensor's principal value of largest size. A coupling is the size of eQVzz/h, for the isotope's tabulated quadrupole moment Q (Stone, IAEA, INDC(NDS)-0833, 2021)."], "caution": "Some of these results are doubtful; see the notes after them.", "values": {"sites": {"Ba": {"Vzz_1e21_V_per_m2": 0.0}, "Rh": {"Vzz_1e21_V_per_m2": -1.66, "asymmetry": 0.0}, "As": {"Vzz_1e21_V_per_m2": -11.7, "asymmetry": 0.47, "Vzz_axis": "along ⟨100⟩", "isotope": "75As", "quadrupole_coupling_size_MHz": 87.6, "highest_NQR_line_MHz": 45.4}}}, "structure": {"cell": {"a": 8.627}, "sites": [["Ba", "2a", 0, 0, 0], ["Rh", "8c", 0.25, 0.25, 0.25], ["As", "24g", 0, 0.1495, 0.3536]], "relaxed_in": "r²SCAN", "starting_structure": "a calculated one from the Alexandria database"}, "ground_state": {"method": "r²SCAN", "program": "dft", "energy_above_hull_meV_per_atom": 39, "magnetic_order": "none"}, "notes_on_the_results": {"notes": ["By Löwdin's projections, As's p orbital along the axis of Vzz holds 1.24 electrons, and the two across it 1.05 each on average. These counts move charge from anions to cations, so they compare only between sites with like neighbours, and to about 0.03 electron. In our tests an imbalance of under 0.2 electron followed the gradient poorly.", "At Rh, a coarser mesh of k-points may change the gradient by up to a quarter, or by 0.04 × 10²¹ V/m² where it is small."]}, "run_times": {"this_property": ["r²SCAN single point with electric field gradients (17 atoms, 9×9×9 k-mesh): 12 s on 16 vCPUs (AMD EPYC).", "r²SCAN single point with electric field gradients (17 atoms, 256 k-points): 14 s on 4 vCPUs (AMD EPYC).", "r²SCAN single point (17 atoms, 256 k-points): 22 s on 4 vCPUs (AMD EPYC).", "Together these used 5.6 vCPU-minutes."]}}